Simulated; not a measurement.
{"formula": "Sc2Si2O7", "space_group": "Fd-3m", "property": "point defect", "of": {"defect": "Mg on Sc's site"}, "method": {"name": "r²SCAN supercell at one k-point, searched from several starting structures in PBEsol, relaxed in VASP, given its energies by single points in our DFT code, corrected for its size, and set against HSE06's band edges", "program": "VASP 6.6.1 for the supercells' structures, with our DFT code for their energies, our DFT code for the band edges and the permittivity, and pydefect 0.10.1 for the correction", "known_error": "Twenty-four acceptors' levels were 0.26 eV from measured ones on average, and mostly too deep, and localised holes were up to 0.8 eV too deep; formation energies were 0.5 eV off for Schottky and Frenkel pairs, nearly all in halides, and a like calculation of neutral oxygen vacancies was 0.8 eV off. All those tests but the oxygen vacancies' had VASP's energies for the supercells, and not our DFT code's. The cells weren't relaxed again in our DFT code, which would usually change the energies only slightly. A capture's relaxation and emission peak are more sensitive to that."}, "notes": ["Charges from +1 to −1 were calculated, in a supercell of 88 atoms whose images lie 9.3 Å apart. There, at one mean-value k-point, away from Γ, VASP relaxed eight defect structures with PBEsol, and then, with r²SCAN, the best at each charge that the defect held. A relaxation stops, often at its first step in the second functional, once it is predicted to gain under 4 meV more in the first or 8 meV in the second, and that gain is counted. One that runs out of steps may have up to 50 meV left. The size correction (after Kumagai and Oba) uses a static permittivity of 23.", "The remaining notes are on the crystal's structure and ground state.", "The measured crystal that matches it was made under high pressure, and may be only metastable at normal pressure.", "A real form can lie above another if it is made at high pressure or temperature. DFT can also misrank two forms, as r²SCAN puts rutile above anatase, and hcp Co above bcc.", "The gap in r²SCAN is typically 20 to 30% too narrow, by our tests."], "caution": "Some of these results are doubtful; see the notes after them.", "values": {"host_band_gap_eV": 5.67, "stable_charges": [0, -1], "further_charges_may_be_stable": true, "transition_levels": [{"charges": "0/-1", "above_valence_band_eV": 0.95, "below_conduction_band_eV": 4.72, "kind": "hole localised at the defect"}], "formation_energy_with_fermi_level_at_valence_band_top_eV": {"0": 1.48, "-1": 2.44}, "formation_energy_with_fermi_level_in_mid_gap_eV": -0.4, "growth_for_these_energies": {"favours_the_defect": "most", "chemical_potentials_from_elements_at_0_K_eV": {"Mg": -5.18, "Sc": -8.04}, "in_equilibrium_with": ["the phases into which the crystal would decompose, in its place", "O₂ gas at 1000 K and 1 bar", "solid SiO₂ from the Materials Project", "solid Sc₂SiO₅ from the Materials Project", "solid MgSiO₃ from the Materials Project"]}, "unpaired_electrons": {"0": 1, "-1": 0}, "capture_of_a_carrier": {"charge_before": 0, "captures": "electron", "zero_phonon_line_eV": 4.72, "relaxation_energy_eV": 1.23, "mean_phonon_energy_meV": 76, "huang_rhys_factor": 16.2, "classical_barrier_to_nonradiative_capture_eV": 2.49, "emission_peak_if_radiative_eV": 3.5, "emission_width_at_300_K_eV": 0.76}}, "structure": {"origin_choice": 2, "cell": {"a": 9.286}, "sites": [["Sc", "16c", 0, 0, 0], ["Si", "16d", 0.5, 0.5, 0.5], ["O", "8a", 0.125, 0.125, 0.125], ["O", "48f", 0.4261, 0.125, 0.125]], "relaxed_in": "r²SCAN", "starting_structure": "a measured one from the Crystallography Open Database"}, "ground_state": {"method": "r²SCAN", "program": "our DFT code", "energy_above_hull_meV_per_atom": 68, "magnetic_order": "none"}, "notes_on_the_results": {"notes": ["Aligned by the mean electrostatic potential, HSE06's valence-band top lies 0.78 eV below r²SCAN's, and its conduction-band bottom 0.55 eV above r²SCAN's, whose gap is 4.35 eV with the supercell's settings. Unless it is said below, a deep level stays put while those edges move, so its depth changes by that edge's shift.", "The formation energies and levels are from single points in our DFT code with r²SCAN, at the same k-point, on the structures that VASP relaxed: the perfect cell's and the defect's at charges of +1, 0 and −1, and also as the trapped hole distorts it. The elements' energies are our DFT code's too, as the chemical potentials are. The structures, the spins, the orbitals that decide which states count and the relaxation that follows a capture are VASP's. So are r²SCAN's own gap and band edges above, and the energy by which the perfect crystal traps a carrier, which therefore compares only roughly with the energies here.", "At the level (0/−1) the hole is localised on a single O (one with 1 Mg, 1 Sc and 2 Si neighbours). Its energy is taken from the orbital that it empties, in the distorted cell with that orbital filled, since r²SCAN would spread it out, and moves with the valence-band top from r²SCAN to HSE06. It isn't known whether the defect can turn positive, since no starting structure put a second hole into the first one's distortion.", "At a charge of −1, it has 8 O at 1.96 to 2.40 Å, where Sc had 8 O at 2.01 to 2.32 Å. At a charge of 0 the defect has the localised hole. 65% of its orbital is on one O, with 13% in all on two more O nearby. The first O's 2 bonds to Si, of 1.77 Å, lengthen by 0.04 Å, its bond to Sc, of 2.27 Å, lengthens by 0.22 Å, and its bond to Mg, of 2.35 Å, lengthens by 0.37 Å.", "These energies put the crystal 37 meV per atom above its competing phases of other formulas, so it is taken as level with them, which narrows the chemical potentials' range or fixes them.", "At a charge of 0 the defect can capture an electron from the conduction-band bottom, which frees 4.72 eV. The atoms then move, by 2.2 amu^½ Å in mass-weighted distance, and give 1.23 eV to phonons, so the emission peaks at 3.50 eV. Of that relaxation, 0.41 eV is the correction for the cell's size, mostly for the ions' polarisation beyond it. The motion and its forces are only those within the cell. By the forces that set off that motion, the phonons' mean energy is 76 meV, and so the Huang–Rhys factor is 16. That makes the band 0.72 eV wide at half its height in the cold, and 0.76 eV at 300 K. The two states' parabolas cross 2.5 eV up, which is the classical barrier to capture without light. Any error in HSE06's gap passes into these energies. Stiff modes rule the phonons' mean energy, so the Huang–Rhys factor is a lower bound. The electron is taken from its band's edge, though by this method it first traps itself in this crystal, by 0.60 eV, which would lower the zero-phonon line by as much. In our tests in GaN, this method's emission peaks were 0.15 to 0.9 eV too low.", "By this method a hole also traps itself in the perfect crystal, by 0.56 eV, so no more than the rest of its depth binds it to the defect.", "O₂ is taken as no richer than at 1000 K and 1 bar, and all else is at 0 K. With the Fermi level less than 3.24 eV below the conduction-band bottom its energy is below zero, so it would form until it had pushed the Fermi level back.", "Only the nearest neighbours are listed, so longer bonds may be left out. HSE06 often makes so wide a gap too narrow, by a few tenths of an eV or, in the widest, by over 2 eV, so levels may lie further from one edge or both than is given, and one just inside the true gap may be missed. The edges' error also passes into the formation energies of charged states, and of those with a shallow or localised carrier.", "The remaining notes are on the crystal's structure and ground state.", "The crystal lies 68 meV per atom above another structure of this formula, a measured one (COD 1528085) in space group C2/m."]}, "run_times": {"this_property": ["Our DFT code, r²SCAN single point, 6 runs: from 7 s (22 atoms, 4×4×4 k-mesh) to 2.1 min (88 atoms, 1 k-point, spin-polarised) on 4 vCPUs, summing to 6.9 min.", "Our DFT code, HSE06 single point with band energies (22 atoms, 3×3×3 k-mesh, bands at 3 k-points): 28 s on 16 vCPUs (AMD EPYC).", "Our DFT code, r²SCAN single point with band energies, 2 runs (22 atoms, 5×5×5 k-mesh): 4 s (bands at 4 k-points) and 27 s (bands at 14 k-points) on 4 vCPUs (Intel Xeon).", "Our DFT code, r²SCAN DFPT Γ-point phonons, permittivity and Born charges with their ground state (22 atoms, 4×4×4 k-mesh, further k-points of its own for the field's response): 33 s on 16 vCPUs (AMD EPYC).", "pydefect, finite-size charge corrections, 14 runs: 2 to 3 s each on 4 vCPUs (AMD EPYC), summing to 29 s.", "Its runs, timed or not, include those on the perfect crystal, and any on an element, but not those behind its hull of competing phases."]}}